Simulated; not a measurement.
{"material": "amorphous SiO₂/largely crystalline HfO₂ with an oxide layer of 50% Ga and 50% Gd", "family": "dipole layers between amorphous silica and largely crystalline hafnia", "design": {"dopant": "Ga", "codopant": "Gd", "share": 50}, "added_cations_1e14_per_cm2": {"Ga": 3.63, "Gd": 3.63}, "method": "Learned potentials made this structure. NEP89 quenched the two films, and PET-MAD relaxed them, and then, with every mass set to 25 u, melted the middle of the stack at 5000 K, held it at 3200 K for 4.5 ps, cooled it to 1400 K in 9 ps and then to 100 K, and relaxed it. r²SCAN in VASP at 420 eV (PAW, Γ point, dipole correction) then relaxed it for up to 12 steps, towards 0.12 eV/Å. Atoms tagged 0 stayed where the potentials put them, and those tagged 2 moved as one body. A threshold shift is the vacuum step of a blank, which is the same stack with a layer of HfO₂, less this stack's. The learned potential is poor for open 4f shells, so it melted Y in place of Gd, and only the DFT relaxation tells the two apart. There Gd is trivalent, with its 4f electrons held in the core, so their levels are left out of the gap. Our DFT code has no PAW file of Eu, Gd or Yb with 4f in the core, so VASP calculated these cells. The undoped ones are our DFT code's.", "check_against_measurements": "This method missed its check: for six elements, differences between mean shifts were 0.32 V off, where 0.25 was allowed and predicting no change gives 0.44. That supports a large change's direction, and not its size. The other quantities are unchecked. No measured shift was compared for Ga. Measured with Gd alone, in other stacks: about −0.35 V from a cap of unknown dose, though +0.11 V without the gate's silicon overlayer (Caraveo-Frescas et al., Applied Physics Letters, 2012).", "limits": "There is no silicon channel, gate metal or fixed charge, and the layer was put at the interface by hand. The potentials have no explicit long-range electrostatics. PET-MAD's energies favour large dipoles more than r²SCAN's do, so it probably exaggerates differences between layers. The slab's free faces can set its gap. The melt's height is fixed by an assumed volume for each oxide, which the added thickness mostly repeats.", "note": "This is one small glass. Its step scatters from glass to glass by 0.6 to 1.2 V, depending on the layer, so only the mean of many is a prediction. A state's shares are of its weight inside VASP's PAW spheres, and another division would give other shares.", "zero_of_the_shifts": "The blank only adds HfO₂ to HfO₂, which should shift nothing, yet its vacuum step lies 0.26 ± 0.05 V from that of the stack with no layer, for an unknown cause. So the zero of these shifts is unsure by about that much, and those from the blank were mostly more negative than the measured ones. This layer's mean shift is negative from the blank and positive from the stack with no layer, so the calculation doesn't show which way it moves a threshold.", "threshold_shift_of_all_cells_V": {"mean": -0.247, "standard_error": 0.072, "cells": 127, "mean_from_the_stack_with_no_layer": 0.017}, "r2SCAN": {"vacuum_step_hafnia_less_silica_eV": -3.369, "slab_gap_eV": 0.558, "highest_filled_state_shares": {"O": 0.98, "Si": 0.02, "Hf": 0.0, "Ga": 0.0, "Gd": 0.0}, "lowest_empty_state_shares": {"O": 0.18, "Si": 0.0, "Hf": 0.75, "Ga": 0.03, "Gd": 0.04}, "threshold_shift_V": 2.485, "largest_force_left_eV_per_angstrom": 0.204, "dopants": {"Ga": {"effective_coordination_number": 4.07, "oxygen_bond_angstrom": 1.864, "share_of_its_oxygens_on_Si": 0.24, "share_of_its_oxygens_on_Hf": 0.65}, "Gd": {"effective_coordination_number": 4.93, "oxygen_bond_angstrom": 2.278, "share_of_its_oxygens_on_Si": 0.22, "share_of_its_oxygens_on_Hf": 0.67}}, "Si_O_Si_bridges": 44, "oxygens_on_one_Si": 8, "O_O_bonds": 0}, "structure_from_the_learned_potentials": {"cell_angstrom": [10.5, 10.5, 29.0], "elements": "O Si O O O O Si O O O Si O O Si O O Si Si Si O O Si O O O Si Si O Si O O O Si O O Si Si O O Si O Si O Si O O O O Si Si O O Si O O Si O O Si O O O O O O O Si O O O Si O O O Hf O O O O O Hf O O Hf O O Hf O O O Hf O O O Hf O O O Hf O Hf O O O O O O O O O O O Hf O O Hf Hf Hf O O Hf O O Hf Hf Hf Hf Hf Hf Hf O O O Hf Hf Hf O O O O O O Hf O Ga Ga O O Ga Gd O O O Gd O O O O O O Gd O Gd Ga", "tags": "01001000101100110111010010110011010010011000100000010010000101110110111111221222111211221221211221211122211212222211212222212122211111112111121211111111111111111111", "positions_angstrom": [[7.891, 5.193, 6.426], [9.372, 1.837, 10.466], [6.822, 0.282, 8.155], [1.609, 0.13, 8.106], [1.823, 1.472, 10.398], [0.536, 1.276, 5.984], [8.693, 3.921, 7.09], [8.406, 7.182, 8.127], [4.544, 7.481, 10.209], [0.491, 7.145, 8.019], [8.866, 4.642, 10.222], [7.853, 1.761, 9.965], [2.058, 3.404, 5.476], [9.74, 7.282, 9.066], [9.628, 6.099, 10.213], [7.035, 8.759, 9.944], [4.563, 2.6, 8.364], [3.873, 6.464, 11.342], [2.298, 2.874, 13.9], [7.471, 4.681, 11.049], [5.439, 8.671, 7.859], [9.903, 9.424, 11.4], [3.94, 5.146, 5.337], [1.858, 6.798, 5.746], [2.912, 7.212, 12.39], [4.308, 0.776, 6.036], [6.632, 5.482, 12.194], [0.521, 9.196, 12.618], [6.03, 9.64, 9.009], [7.02, 7.79, 5.953], [5.756, 9.203, 12.248], [6.432, 1.127, 12.467], [7.302, 1.797, 8.422], [10.074, 8.66, 9.987], [4.41, 7.724, 5.591], [0.564, 7.515, 6.423], [7.038, 8.476, 11.531], [9.622, 7.086, 5.795], [4.414, 2.258, 5.287], [3.151, 2.025, 11.148], [9.817, 0.633, 11.538], [1.221, 1.483, 8.908], [6.127, 2.892, 8.462], [3.434, 6.524, 6.073], [5.016, 5.566, 12.115], [3.928, 3.719, 7.41], [5.436, 10.142, 5.678], [4.317, 1.161, 7.627], [8.194, 6.815, 6.546], [3.628, 3.622, 5.821], [8.135, 2.38, 7.138], [1.558, 1.441, 14.234], [0.884, 2.815, 6.405], [3.536, 6.479, 7.683], [10.133, 1.428, 9.113], [1.424, 10.497, 6.484], [8.848, 4.271, 8.65], [2.868, 0.084, 5.748], [5.616, 8.594, 6.242], [9.687, 3.365, 10.943], [0.703, 9.109, 6.165], [7.165, 6.996, 12.066], [2.704, 3.043, 12.326], [5.219, 0.043, 10.09], [10.112, 3.799, 6.316], [4.015, 2.604, 9.912], [4.371, 6.216, 9.042], [1.507, 2.741, 7.921], [5.793, 5.603, 8.784], [8.467, 9.093, 12.014], [5.338, 0.201, 11.709], [3.28, 5.501, 10.149], [2.849, 9.259, 14.918], [10.014, 8.875, 19.647], [10.088, 0.615, 22.184], [8.341, 9.999, 21.897], [9.257, 6.348, 15.074], [6.589, 9.677, 23.708], [8.34, 7.276, 21.705], [8.336, 2.026, 21.697], [10.177, 10.159, 17.944], [3.413, 2.899, 18.706], [8.467, 1.773, 14.612], [4.838, 8.53, 23.286], [10.285, 6.24, 19.932], [6.285, 2.932, 18.969], [1.337, 8.531, 23.289], [1.337, 4.753, 21.899], [8.448, 8.853, 17.562], [4.838, 10.0, 21.894], [8.337, 3.277, 23.283], [6.378, 8.456, 19.143], [8.339, 4.751, 21.897], [3.849, 0.801, 12.017], [8.253, 7.647, 19.474], [3.089, 1.984, 23.653], [3.093, 7.236, 23.662], [8.621, 3.693, 18.9], [6.588, 5.864, 22.188], [2.845, 6.047, 19.931], [8.848, 8.294, 15.638], [10.324, 9.766, 15.927], [4.836, 4.752, 21.898], [6.585, 7.236, 23.656], [6.587, 1.985, 23.651], [1.229, 0.934, 17.816], [1.323, 7.24, 14.816], [4.834, 7.277, 21.702], [1.09, 3.934, 19.011], [4.836, 2.026, 21.697], [10.084, 1.983, 23.656], [1.337, 10.001, 21.896], [3.088, 0.615, 22.182], [1.335, 7.279, 21.707], [8.41, 6.166, 18.183], [8.162, 1.86, 19.591], [8.339, 8.529, 23.288], [2.918, 4.78, 18.398], [3.087, 9.677, 23.709], [1.334, 2.028, 21.699], [4.836, 3.277, 23.283], [10.09, 9.676, 23.712], [10.085, 7.234, 23.665], [1.302, 7.82, 19.756], [10.087, 5.867, 22.191], [1.506, 1.972, 19.476], [1.336, 3.279, 23.285], [6.59, 0.614, 22.181], [3.087, 5.867, 22.19], [0.588, 5.436, 15.379], [10.169, 4.354, 16.783], [4.832, 5.531, 18.322], [3.034, 0.825, 20.123], [6.76, 4.831, 18.482], [2.518, 7.911, 16.42], [4.812, 1.49, 19.36], [6.587, 4.425, 23.711], [6.649, 6.112, 20.091], [3.124, 8.553, 19.84], [10.101, 1.083, 19.947], [7.101, 4.488, 16.49], [10.087, 4.424, 23.713], [4.687, 7.383, 19.484], [3.086, 4.425, 23.713], [7.015, 0.622, 14.116], [7.345, 5.804, 15.194], [8.166, 9.657, 14.463], [6.923, 7.506, 15.783], [2.005, 8.33, 13.43], [3.61, 0.844, 15.682], [1.226, 4.086, 14.185], [8.638, 1.1, 17.759], [4.255, 7.994, 17.39], [10.163, 0.459, 14.046], [2.121, 5.822, 16.826], [5.685, 0.24, 15.308], [1.186, 8.413, 17.76], [3.518, 2.841, 14.961], [7.033, 4.946, 13.666], [4.672, 0.455, 17.716], [6.072, 9.261, 17.02], [6.61, 0.662, 20.064], [8.576, 2.877, 16.424], [9.983, 4.922, 18.622]]}, "structure_after_r2SCAN": {"cell_angstrom": [10.5, 10.5, 29.0], "elements": "O Si O O O O Si O O O Si O O Si O O Si Si Si O O Si O O O Si Si O Si O O O Si O O Si Si O O Si O Si O Si O O O O Si Si O O Si O O Si O O Si O O O O O O O Si O O O Si O O O Hf O O O O O Hf O O Hf O O Hf O O O Hf O O O Hf O O O Hf O Hf O O O O O O O O O O O Hf O O Hf Hf Hf O O Hf O O Hf Hf Hf Hf Hf Hf Hf O O O Hf Hf Hf O O O O O O Hf O Ga Ga O O Ga Gd O O O Gd O O O O O O Gd O Gd Ga", "tags": "01001000101100110111010010110011010010011000100000010010000101110110111111221222111211221221211221211122211212222211212222212122211111112111121211111111111111111111", "positions_angstrom": [[7.891, 5.193, 6.426], [9.35, 1.892, 10.404], [6.822, 0.282, 8.155], [1.609, 0.13, 8.106], [1.757, 1.528, 10.425], [0.536, 1.276, 5.984], [8.693, 3.921, 7.09], [8.406, 7.182, 8.127], [4.506, 7.506, 10.191], [0.491, 7.145, 8.019], [8.869, 4.674, 10.2], [7.832, 1.793, 9.955], [2.058, 3.404, 5.476], [9.74, 7.282, 9.066], [9.653, 6.119, 10.228], [7.048, 8.845, 10.016], [4.563, 2.6, 8.364], [3.825, 6.473, 11.267], [2.052, 3.169, 13.756], [7.468, 4.728, 10.99], [5.439, 8.671, 7.859], [9.822, 9.456, 11.321], [3.94, 5.146, 5.337], [1.858, 6.798, 5.746], [2.877, 7.207, 12.354], [4.308, 0.776, 6.036], [6.554, 5.477, 12.086], [0.512, 9.314, 12.451], [6.03, 9.64, 9.009], [7.02, 7.79, 5.953], [5.717, 9.304, 12.272], [6.313, 1.276, 12.197], [7.302, 1.797, 8.422], [9.978, 8.696, 9.927], [4.41, 7.724, 5.591], [0.564, 7.515, 6.423], [6.99, 8.517, 11.592], [9.622, 7.086, 5.795], [4.414, 2.258, 5.287], [3.103, 2.09, 11.133], [9.693, 0.644, 11.454], [1.221, 1.483, 8.908], [6.127, 2.892, 8.462], [3.434, 6.524, 6.073], [4.944, 5.571, 12.086], [3.928, 3.719, 7.41], [5.436, 10.142, 5.678], [4.317, 1.161, 7.627], [8.194, 6.815, 6.546], [3.628, 3.622, 5.821], [8.135, 2.38, 7.138], [1.372, 1.693, 14.07], [0.884, 2.815, 6.405], [3.536, 6.479, 7.683], [10.122, 1.446, 9.078], [1.424, 10.497, 6.484], [8.848, 4.271, 8.65], [2.868, 0.084, 5.748], [5.616, 8.594, 6.242], [9.679, 3.392, 10.937], [0.703, 9.109, 6.165], [7.058, 7.028, 12.132], [2.715, 3.172, 12.274], [5.082, -0.018, 10.021], [10.112, 3.799, 6.316], [4.002, 2.589, 9.906], [4.424, 6.195, 9.007], [1.507, 2.741, 7.921], [5.833, 5.602, 8.828], [8.474, 9.052, 12.124], [5.226, 0.237, 11.607], [3.27, 5.489, 10.098], [2.664, 9.432, 14.717], [9.712, 8.956, 19.348], [9.737, 0.723, 21.821], [7.99, 10.107, 21.534], [8.996, 6.496, 14.836], [6.238, 9.785, 23.345], [7.988, 7.383, 21.342], [7.985, 2.133, 21.334], [9.867, 10.237, 17.654], [3.075, 2.971, 18.352], [8.363, 1.918, 14.265], [4.487, 8.637, 22.923], [9.94, 6.329, 19.602], [5.957, 3.026, 18.693], [0.986, 8.639, 22.926], [0.986, 4.86, 21.536], [8.187, 8.917, 17.29], [4.486, 10.108, 21.531], [7.986, 3.384, 22.92], [6.078, 8.566, 18.793], [7.987, 4.858, 21.534], [3.75, 0.827, 12.0], [7.936, 7.749, 19.124], [2.738, 2.092, 23.29], [2.741, 7.343, 23.299], [8.294, 3.777, 18.6], [6.237, 5.972, 21.825], [2.512, 6.123, 19.576], [8.522, 8.421, 15.352], [10.037, 9.807, 15.64], [4.484, 4.86, 21.535], [6.234, 7.344, 23.293], [6.236, 2.092, 23.288], [0.862, 1.089, 17.467], [1.126, 7.371, 14.556], [4.483, 7.384, 21.339], [0.777, 4.037, 18.693], [4.484, 2.133, 21.334], [9.733, 2.091, 23.293], [0.986, 10.108, 21.533], [2.736, 0.723, 21.819], [0.983, 7.386, 21.344], [8.069, 6.241, 17.874], [7.814, 1.945, 19.229], [7.988, 8.636, 22.925], [2.607, 4.862, 18.038], [2.735, 9.785, 23.346], [0.983, 2.136, 21.336], [4.485, 3.384, 22.92], [9.738, 9.783, 23.349], [9.734, 7.341, 23.302], [0.999, 7.879, 19.402], [9.736, 5.974, 21.828], [1.171, 2.089, 19.124], [0.985, 3.386, 22.922], [6.238, 0.721, 21.818], [2.735, 5.974, 21.827], [0.307, 5.62, 15.078], [9.885, 4.475, 16.453], [4.501, 5.603, 18.0], [2.68, 0.936, 19.786], [6.422, 4.911, 18.194], [2.237, 8.075, 16.156], [4.469, 1.604, 19.06], [6.236, 4.532, 23.348], [6.29, 6.236, 19.757], [2.807, 8.61, 19.513], [9.763, 1.175, 19.61], [6.727, 4.579, 16.242], [9.736, 4.532, 23.35], [4.393, 7.484, 19.096], [2.735, 4.532, 23.35], [6.795, 0.912, 13.892], [7.071, 5.904, 14.965], [7.638, 9.853, 14.48], [6.616, 7.576, 15.526], [1.939, 8.423, 13.213], [3.315, 1.136, 15.498], [0.891, 4.318, 13.81], [8.292, 1.171, 17.422], [3.985, 8.094, 17.085], [10.061, 0.595, 13.811], [1.741, 6.018, 16.615], [5.434, 0.761, 15.12], [0.921, 8.631, 17.485], [3.089, 3.267, 15.004], [6.963, 4.851, 13.54], [4.342, 0.523, 17.469], [5.812, 9.452, 16.618], [6.264, 0.763, 19.736], [8.26, 3.013, 16.072], [9.657, 5.008, 18.282]]}, "run_times": ["melt and quench of 2 cells with the learned potential PET-MAD, 64 runs (164 atoms): 2,057 to 6,006 s each on 4 vCPUs (AMD EPYC, Intel Xeon).", "r²SCAN relaxation in VASP, 128 runs (164 atoms): 803 to 10,857 s each on 16 vCPUs (AMD EPYC, Intel Xeon).", "HSE06 single point in VASP, 4 runs (164 atoms): 1,574 to 2,315 s each on 16 vCPUs (AMD EPYC, Intel Xeon)."]}